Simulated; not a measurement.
{"formula": "MgCdSn2As4", "space_group": "I-4", "property": "point defect", "of": {"defect": "Li on Cd's site"}, "method": {"name": "HSE06 supercell at one k-point, with the atoms held where r²SCAN+rVV10 left them after a search in PBEsol, and corrected for its size", "program": "VASP 6.6.1, with our DFT code for the band gap and the permittivities, and pydefect 0.10.1 for the correction", "known_error": "Only two deep acceptors' levels were checked, which were 0.06 and 0.13 eV deeper than measured."}, "notes": ["Charges from +1 to −1 were calculated, in a supercell of 48 atoms whose images lie 11.3 Å apart. There, at one mean-value k-point, away from Γ, VASP relaxed eight defect structures with PBEsol, and then, with r²SCAN+rVV10, the best at each charge that the defect held. A relaxation stops, often at its first step in the second functional, once it is predicted to gain under 4 meV more in the first or 8 meV in the second, and that gain is counted. One that runs out of steps may have up to 50 meV left. The size correction (after Kumagai and Oba) uses a static permittivity of 13.8 to 14.3 by axis.", "Only the nearest neighbours are listed, so longer bonds may be left out.", "A shallow level's depth isn't the hybrid's own, since the model takes its mass and permittivity from the study in r²SCAN."], "caution": "Some of these results are doubtful; see the notes after them.", "values": {"host_band_gap_eV": 0.84, "stable_charges": [0, -1], "transition_levels": [{"charges": "0/-1", "above_valence_band_eV": 0.02, "below_conduction_band_eV": 0.82, "kind": "shallow acceptor"}]}, "structure": {"cell": {"a": 6.094, "c": 11.909}, "sites": [["Mg", "2a", 0, 0, 0], ["Cd", "2c", 0, 0.5, 0.25], ["Sn", "2b", 0, 0, 0.5], ["Sn", "2d", 0, 0.5, 0.75], ["As", "8g", 0.2469, 0.2521, 0.8765]], "relaxed_in": "r²SCAN+rVV10", "starting_structure": "a calculated one from the Open Quantum Materials Database"}, "ground_state": {"method": "r²SCAN+rVV10", "program": "our DFT code", "energy_above_hull_meV_per_atom": 0, "magnetic_order": "none"}, "notes_on_the_results": {"notes": ["VASP then ran HSE06 on two of the defect's structures and on the perfect cell, with the atoms held. Those are the states that were stable in r²SCAN or might become so, and the hybrid hasn't tested any other charge. The valence-band top is the perfect cell's highest level, moved by r²SCAN's step from its k-point to the true top, and the gap of 0.8 eV is HSE06's by our DFT code. These values leave out spin–orbit coupling, which narrows the ground state's gap by 0.08 eV.", "As the Fermi level rises through the gap, the defect's charge goes from 0 to −1. (0/−1) is shallow: no deeper state of its hole was found, and a hydrogen-like model with a calculated band mass of 0.29 free-electron masses binds it by roughly 0.02 eV. No positive state was found to be stable in the gap.", "Counting from the valence-band top, the study from r²SCAN+rVV10's energies, in the same gap, has (0/−1) shallow, about 0.02 eV from the valence-band top by a hydrogen-like model.", "At a charge of −1, it has 4 As at 2.52 Å, where Cd had 4 As at 2.65 Å.", "In HSE06 some of the charge is in a band at a charge of 0, so that state is left out.", "These further numbers aren't settled. A state at a charge of 0 isn't counted, since some of the charge is in a band. If it is counted, then by HSE06's own states, at 0 and −1, (0/−1) lies 0.07 eV above the valence-band top. The energy of so spread a hole depends on the cell. At its one k-point, the perfect crystal's highest filled level lies 0.20 eV below the valence-band top, and the hole gains up to 0.10 eV by exchange with itself.", "The remaining notes are on the crystal's structure and ground state.", "At its size, the gap in r²SCAN+rVV10 is typically 20 to 40% too narrow, by our tests, and can be under half the real one."]}, "run_times": {"this_property": ["Our DFT code, r²SCAN single point, 2 runs (8 atoms): 11 s (4×4×4 k-mesh) and 19 s (200 k-points) on 4 vCPUs (AMD EPYC).", "Our DFT code, r²SCAN single point with band energies, 3 runs (8 atoms, 5×5×5 k-mesh): from 12 s (bands at 3 k-points) to 30 s (bands at 97 k-points) on 4 vCPUs (AMD EPYC), summing to 56 s.", "Our DFT code, HSE06 single point (8 atoms, 75 k-points): 43 s on 16 vCPUs (AMD EPYC).", "Our DFT code, r²SCAN DFPT Γ-point phonons, permittivity and Born charges with their ground state (8 atoms, 200 k-points, further k-points of its own for the field's response): 2.8 min on 16 vCPUs (AMD EPYC).", "pydefect, finite-size charge corrections, 8 runs: 2 to 3 s each on 4 vCPUs, summing to 23 s.", "Its runs, timed or not, include those on the perfect crystal, and the semilocal search for the defect's structures."]}}